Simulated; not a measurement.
{"material": "amorphous Al₆₄B₂₀Ti₁₆ oxide", "family": "silicate glasses and oxynitrides", "design": {"base": "Al", "second": "Ti", "second_percent": 16, "third": "B", "third_percent": 20, "fourth": null, "fourth_percent": 0, "nitrogen": 0}, "nominal_atomic_percent": {"Al": 24.81, "B": 7.75, "O": 61.24, "Ti": 6.2}, "method": "One cell of this glass, which learned potentials quenched from the melt and DFT then relaxed. One cell's values scatter about the glass's. Springs kept the hot anions from pairing. So fast a quench leaves more disorder than a real glass has, and the composition may really crystallise or unmix. VASP then calculated the cells in r²SCAN+rVV10 at one k-point, without spin. A cell counts as relaxed if no force is over 0.15 eV/Å. A learned potential proposes how the ions follow a strain or a field, and directions in which it slides are pinned. That can leave one cell's modulus a fifth too high. The moduli are Voigt's averages, an upper bound. Neighbours are counted within 1.32 times the cation's usual distance to its three nearest anions, and their means are over the cations. The mean bond length averages each kind of bond's median. The formation energy is from the elements' crystals and molecules, whose runs had their own cutoff and k-meshes, with no correction. The electrons' responses are plain r²SCAN's. The spectrum is of independent electrons on a finer mesh, with the empty bands raised by HSE06's shift. Tauc's line is fitted where α is 30,000 to 200,000 per cm, and no gap is given where it ends well below the cells' lowest transitions. The index is at 633 nm, from ε∞ in a finite field, with that spectrum's dispersion.", "check_against_measurements": {"summary": "Against measurements on dense films and bulk glasses of oxides and oxynitrides, this method's mean error, and its root-mean-square error in a change, were: density 1% low and 5% (45 cases); Young's modulus 18% low and 21% (29 cases); index 1% high and 3% (34 cases); dielectric constant κ 3% low and 37% (76 cases); Tauc gap 13% low and 23% (31 cases, and 1 with no value). Over amorphous materials of all sorts, they were 1% high and 2% for 50 bond lengths, and 1% high and 13% for 53 coordination numbers. No formation energy or thermal conductivity was compared.", "properties": {"density": {"bar": "met", "least_change_taken_as_resolved": "12%"}, "Young's modulus": {"bar": "missed, with an error in a change of 21% (23% among films), against a bar of 11% and 64% for predicting no change", "least_change_taken_as_resolved": "26%"}, "refractive index": {"bar": "missed, with an error in a change of 4.1% among films, against a bar of 3.5% and 19% for predicting no change", "least_change_taken_as_resolved": "7%"}, "dielectric constant κ": {"bar": "missed, with an error in a change of 37% (45% among films), against a bar of 15% and 90% for predicting no change", "least_change_taken_as_resolved": "57%"}, "Tauc gap": {"bar": "missed, with an error in a change of 23%, against a bar of 9% and 39% for predicting no change", "least_change_taken_as_resolved": "26%"}, "mean bond length": {"bar": "missed, with an error in a change of 2.7% among films, against a bar of 2% and 22% for predicting no change", "least_change_taken_as_resolved": "4%"}, "mean coordination number": {"bar": "missed, with an error in a change of 13% (15% among films), against a bar of 10% and 69% for predicting no change", "least_change_taken_as_resolved": "17%"}}}, "atoms_in_the_cell": {"Al": 24, "B": 8, "O": 60, "Ti": 6}, "density_g_per_cm3": 3.057, "youngs_modulus_gpa": 141.916, "mean_coordination": 4.421, "mean_bond_length_angstrom": 1.77, "formation_energy_ev_per_atom": -3.07, "static_dielectric_constant": 8.242, "refractive_index": 1.76, "tauc_gap_ev": 4.453, "bulk_modulus_gpa": 105.201, "shear_modulus_gpa": 55.646, "electronic_dielectric_constant": 3.024, "hse06_gap_between_levels_at_gamma_ev": 4.533, "failures": [], "structure_from_the_learned_potential": {"cubic_cell_side_angstrom": 10.257, "positions_angstrom": {"Al": [[0.82, 9.995, 6.734], [4.544, 2.909, 5.527], [7.183, 3.513, 3.726], [7.722, 3.286, 6.496], [3.119, 8.305, 7.278], [7.917, 5.722, 5.285], [3.552, 0.194, 5.07], [6.741, 5.822, 8.481], [3.622, 0.241, 0.157], [5.59, 8.715, 8.543], [1.117, 4.994, 8.922], [3.555, 5.452, 7.357], [2.933, 4.759, 3.508], [4.537, 2.371, 2.733], [10.238, 4.443, 4.332], [5.984, 6.292, 3.4], [1.128, 6.58, 5.498], [2.759, 2.343, 7.592], [6.589, 0.132, 0.627], [0.332, 0.0, 0.912], [6.73, 0.587, 3.807], [5.589, 8.454, 5.382], [8.655, 1.956, 1.557], [6.608, 3.522, 0.652]], "B": [[7.079, 0.278, 6.555], [4.252, 2.476, 10.096], [1.186, 9.131, 9.35], [0.211, 8.405, 3.328], [3.968, 6.48, 9.407], [9.89, 6.513, 7.874], [1.042, 4.544, 1.688], [3.801, 6.423, 1.705]], "O": [[0.715, 5.986, 7.226], [2.319, 4.264, 1.967], [6.365, 7.416, 2.172], [7.271, 1.561, 6.424], [1.376, 1.264, 7.378], [1.385, 3.353, 8.409], [2.439, 9.479, 6.111], [9.104, 8.365, 3.302], [7.425, 5.125, 6.968], [2.727, 5.745, 8.954], [2.395, 0.481, 3.743], [3.73, 3.31, 4.004], [8.323, 3.683, 1.463], [6.93, 7.564, 8.734], [3.548, 1.752, 9.148], [3.918, 7.88, 8.984], [8.605, 3.824, 5.015], [6.8, 9.81, 5.324], [9.674, 5.792, 9.024], [7.029, 9.823, 7.746], [4.844, 8.761, 6.921], [9.643, 6.063, 5.068], [4.345, 6.215, 0.501], [5.889, 3.428, 2.34], [7.342, 5.268, 3.584], [9.583, 0.037, 7.852], [5.132, 3.419, 9.905], [0.681, 2.79, 4.397], [6.351, 6.942, 5.042], [0.022, 4.812, 2.549], [3.852, 1.472, 6.275], [4.032, 1.811, 1.097], [1.114, 7.909, 4.242], [1.702, 5.17, 4.633], [1.894, 10.069, 10.115], [1.525, 8.692, 8.132], [7.807, 1.882, 3.315], [9.995, 1.019, 2.275], [3.67, 9.564, 1.653], [10.22, 0.087, 5.219], [4.35, 5.787, 2.919], [5.248, 9.981, 9.819], [7.288, 4.923, 9.921], [0.63, 4.613, 0.371], [4.252, 8.885, 4.301], [8.828, 6.841, 1.135], [6.169, 3.478, 5.29], [8.907, 2.967, 7.83], [3.617, 3.817, 6.813], [7.902, 9.286, 0.202], [2.931, 6.776, 6.359], [0.888, 9.083, 2.278], [2.72, 7.146, 2.047], [6.815, 9.921, 2.325], [7.153, 1.752, 0.539], [9.268, 7.652, 7.51], [10.235, 8.892, 9.938], [5.06, 1.175, 3.945], [9.85, 1.459, 10.237], [4.957, 5.835, 8.375]], "Ti": [[7.885, 8.236, 1.897], [0.635, 1.119, 3.955], [9.011, 5.213, 0.589], [8.561, 8.954, 8.639], [2.8, 8.821, 2.921], [10.176, 1.965, 8.452]]}}, "structure_relaxed_by_dft": {"cubic_cell_side_angstrom": 10.248, "positions_angstrom": {"Al": [[0.824, 9.988, 6.725], [4.547, 2.917, 5.538], [7.189, 3.507, 3.716], [7.729, 3.285, 6.482], [3.115, 8.305, 7.251], [7.91, 5.722, 5.275], [3.56, 0.209, 5.054], [6.737, 5.82, 8.476], [3.617, 0.23, 0.159], [5.585, 8.718, 8.527], [1.11, 4.991, 8.914], [3.549, 5.451, 7.353], [2.938, 4.753, 3.512], [4.529, 2.364, 2.742], [10.232, 4.44, 4.333], [5.984, 6.283, 3.388], [1.131, 6.57, 5.496], [2.761, 2.341, 7.586], [6.579, 0.138, 0.621], [0.332, 10.238, 0.913], [6.728, 0.583, 3.804], [5.584, 8.445, 5.367], [8.647, 1.949, 1.556], [6.598, 3.52, 0.655]], "B": [[7.093, 0.276, 6.541], [4.229, 2.481, 10.104], [1.187, 9.109, 9.335], [0.202, 8.392, 3.334], [3.957, 6.486, 9.4], [9.863, 6.499, 7.862], [1.047, 4.538, 1.688], [3.787, 6.419, 1.711]], "O": [[0.709, 5.981, 7.218], [2.327, 4.255, 1.968], [6.354, 7.411, 2.156], [7.307, 1.556, 6.394], [1.375, 1.27, 7.36], [1.385, 3.349, 8.399], [2.445, 9.486, 6.092], [9.083, 8.36, 3.3], [7.43, 5.131, 6.964], [2.715, 5.751, 8.945], [2.39, 0.487, 3.731], [3.728, 3.304, 4.014], [8.317, 3.678, 1.469], [6.919, 7.563, 8.75], [3.536, 1.75, 9.146], [3.909, 7.888, 8.963], [8.606, 3.822, 5.005], [6.802, 9.791, 5.31], [9.649, 5.775, 9.013], [7.028, 9.815, 7.738], [4.844, 8.762, 6.904], [9.636, 6.061, 5.066], [4.333, 6.228, 0.504], [5.887, 3.412, 2.344], [7.344, 5.265, 3.571], [9.579, 0.048, 7.853], [5.104, 3.434, 9.93], [0.68, 2.785, 4.408], [6.353, 6.931, 5.034], [0.022, 4.807, 2.548], [3.857, 1.474, 6.275], [4.014, 1.797, 1.115], [1.109, 7.903, 4.249], [1.701, 5.161, 4.627], [1.893, 10.048, 10.104], [1.521, 8.692, 8.103], [7.808, 1.873, 3.313], [9.982, 1.009, 2.273], [3.67, 9.529, 1.649], [10.208, 0.073, 5.214], [4.348, 5.779, 2.923], [5.245, 9.97, 9.806], [7.278, 4.921, 9.92], [0.631, 4.614, 0.369], [4.246, 8.873, 4.289], [8.827, 6.849, 1.123], [6.173, 3.478, 5.289], [8.896, 2.972, 7.834], [3.614, 3.817, 6.814], [7.905, 9.298, 0.199], [2.928, 6.767, 6.345], [0.878, 9.068, 2.277], [2.698, 7.126, 2.075], [6.804, 9.916, 2.315], [7.145, 1.755, 0.529], [9.246, 7.649, 7.511], [10.227, 8.866, 9.927], [5.053, 1.162, 3.947], [9.841, 1.45, 10.228], [4.955, 5.834, 8.362]], "Ti": [[7.877, 8.23, 1.891], [0.626, 1.112, 3.95], [9.001, 5.209, 0.595], [8.556, 8.951, 8.641], [2.79, 8.804, 2.923], [10.174, 1.968, 8.449]]}}, "run_times": ["melt and quench on the learned potential PET-MAD-S 1.6 (with VASP's single points, to correct its pressure), 6 runs (98 atoms): 6,697 to 7,111 s each on 4 vCPUs (AMD EPYC).", "r²SCAN+rVV10 relaxation in VASP, 6 runs (98 atoms): 319 to 469 s each on 16 vCPUs (AMD EPYC).", "r²SCAN response to a field in VASP, 4 runs (98 atoms): 936 to 1,199 s each on 16 vCPUs (AMD EPYC, Intel Xeon).", "r²SCAN+rVV10 force constants in VASP, 4 runs (98 atoms): 413 to 609 s each on 16 vCPUs (AMD EPYC, Intel Xeon).", "r²SCAN+rVV10 elastic constants in VASP, 6 runs (98 atoms): 689 to 1,585 s each on 16 vCPUs (AMD EPYC, Intel Xeon).", "HSE06 levels in VASP, 4 runs (98 atoms): 119 to 144 s each on 16 vCPUs (AMD EPYC).", "r²SCAN optical spectrum in VASP, 4 runs (98 atoms): 456 to 688 s each on 16 vCPUs (AMD EPYC, Intel Xeon)."]}